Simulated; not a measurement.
{"formula": "Cu2GeTe3", "space_group": "Imm2", "property": "phonon-limited electrical resistivity", "method": {"name": "An attempt at harmonic phonons and their coupling to the electrons by linear response in r²SCAN, without spin–orbit coupling, and then at the Boltzmann equation, whose result our own script scales to the converged plasma energy", "program": "dft"}, "notes": ["The second relaxation and the linear response have no dispersion forces.", "The remaining notes are on the crystal's structure and ground state.", "r²SCAN+rVV10 puts Cu's and Ag's filled d levels too high, so such a compound's gap is typically 0.6 to 1.1 eV too narrow, and can close."], "caution": "Some of these results are doubtful; see the notes after them.", "structure": {"cell": {"a": 4.272, "b": 12.591, "c": 5.883}, "sites": [["Cu", "4d", 0, 0.3326, 0], ["Ge", "2a", 0, 0, 0.0245], ["Te", "2b", 0, 0.5, 0.2434], ["Te", "4d", 0, 0.1729, 0.2673]], "relaxed_in": "r²SCAN+rVV10", "starting_structure": "a calculated one from the Materials Project"}, "values": {"resistivity_300K_microohm_cm": null}, "ground_state": {"method": "r²SCAN+rVV10", "program": "dft", "energy_above_hull_meV_per_atom": 15, "magnetic_order": "none"}, "notes_on_the_results": {"notes": ["No value is given. It is a semimetal or a poor metal, with a plasma energy of 1.5 eV in r²SCAN, whose few carriers depend too much on the functional and the mesh.", "The run's numbers follow all the same. They may be far off.", "The DFT code relaxed the crystal again in r²SCAN, where its volume is 1.7% larger. Linear response gave its harmonic phonons and their coupling to the electrons, on a mesh that stands for a supercell 13 Å wide. The electrons' smearing of 0.4 eV, with which the phonons were calculated, can hide a weak charge-density wave. For the sums over the Fermi surface, the phonons and their coupling were interpolated onto a much denser mesh.", "By the Boltzmann equation, phonons give a perfect crystal 87.2 μΩ cm at 300 K, as the inverse of its mean conductivity. It is 61.6 along a, 133 along b and 93.9 along c.", "Carriers, in r²SCAN: a plasma energy of 1.45 eV, 0.18 states per eV per atom at the Fermi level, and a root mean square speed of 0.35 × 10⁶ m/s. The plasma energy is a root mean square over directions. It is 1.79 along a, 1.13 along b and 1.37 along c.", "Scattering: λ = 0.19, and λ_tr = 0.19 with each collision counted by how much it turns the current. Half of λ_tr comes from phonons under 7.8 meV. The lifetime, by Drude's formula, is 26.5 fs.", "In μΩ cm, the resistivity is 1207 λ_tr over the square of the plasma energy in eV, times 0.97 for how fully 300 K excites the phonons, and times 0.83 for the rest: the current favours the states that scatter least, and the bands change within kT of the Fermi level. With only the temperature and the phonons' excitation changed, as in Ziman's formula, it rises by 0.350% per K at 300 K, and falls to 17 μΩ cm at 77 K, where that formula errs high. Half of the resistivity at 77 K comes from phonons under 6.9 meV.", "The mean free path, weighted by the current, is 13.2 nm. A square wire 8 nm wide along a, the best of three directions at right angles, would have 130 μΩ cm, if its walls scatter every electron diffusely. Wires in other directions may differ: in our two tests on cubic metals, they gave up to 7% more in NiAl, and about twice as much in ReO₃.", "By Drude's formula, the resistivity is scaled from the plasma energy on the Fermi surface's mesh to the converged one. The mean free path isn't scaled, and its change with the mesh isn't given. With an eighth of the points on the mesh for the Fermi surface, the resistivity comes out 2% lower, and changes by up to 6% along single directions, and the wire's differs by 16%. That is usually mostly the coarser mesh's own error, and no error bar. The full mesh's density of states is within 3% of the converged one. The phonons' own mesh wasn't refined. The phonons were calculated directly at none of the wavevectors that would double the primitive cell, so an instability there could be missed."], "on_the_method": {"known_error": "In our tests it gave 0.35 to 1.6 times the measured resistivities of 37 compounds, and typically 0.85 times. Those runs had passed the checks that this one failed."}}, "run_times": {"this_property": ["r²SCAN single point, 2 runs (6 atoms): 8 s (64 k-points) and 13 s (540 k-points) on 4 vCPUs (AMD EPYC).", "r²SCAN relaxation (6 atoms, 243 k-points, 5 steps): 21 s on 4 vCPUs (AMD EPYC).", "r²SCAN DFPT electron–phonon coupling with its ground state, Boltzmann resistivity and Eliashberg equations (6 atoms, 243 k-points, 9-point q-mesh, 4,608-point fine k- and q-mesh): 44 min on 60 vCPUs (Intel Xeon).", "Together these used 44 vCPU-hours."]}}